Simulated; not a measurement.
{"reaction": "[Hg(H₂O)₆]²⁺ + C₆H₅N₃ ⇌ [Hg(C₆H₅N₃)(H₂O)₅]²⁺ + H₂O", "what": "Binding of C₆H₅N₃, to give Hg(II) with 1 × benzotriazole, at a net charge of +2", "ligand": {"name": "benzotriazole", "as_a_neutral_molecule": "C₆H₅N₃", "SMILES_without_its_movable_protons,_and_with_its_donors_numbered": "c12ccccc1[n-:1][n:2][n:3]2"}, "about": "An equilibrium in water at 25 °C and infinite dilution, of the sort that decides what wet etches, cleans and polishes dissolve and keep in solution. A complex here has one central atom, and is given in its lowest form found, with whatever number of bound waters that has. Ions and ligands are crossed to fill series, so many of these species would really precipitate, polymerise or react further, or form too slowly to be seen, and none of that is considered.", "series": ["Binding of C₆H₅N₃, to give M(II) with 1 × benzotriazole, at a net charge of +2", "Binding of L, with a charge of 0, to give Hg(II) with 1 × L, at a net charge of +2", "Binding of C₆H₅N₃, to give Hg(II) with n × benzotriazole, at a net charge of +2"], "method": {"solvent": "There are two models of the water, both inside a continuum. The fuller one gives each solute 12 explicit outer waters, beyond any that are bound to its centre. The other has no outer waters. The continuum has no hydrogen bonds, and hydrates small or highly charged ions too weakly, so without outer waters a reaction that neutralises charge is often too favourable by many powers of ten.", "structures": "The learned potential OrbMol-v2, with a cheap continuum and corrections from DFT, searched the number of bound waters, the donors, the protons' places, the shape and the conformation. The lowest forms were then relaxed in B3LYP-D4 by PySCF, in C-PCM water with SMD's radii, with def2-SVP on H to F, def2-TZVP on heavier atoms (less the main groups' f functions), and diffuse functions on N, chalcogens and halogens. They were ranked by their free energy in ωB97M-V, the main method, less 8 kJ/mol for each bound water, which is our estimate of its gain from outer waters. The lowest was given outer waters, as were any close second and any likely form with one or two more bound waters, which may last only among outer ones. The lowest of those was then taken, by that method and the potential's vibrations, or by DFT's own where those were in doubt. It's used in every method. The model with no outer waters uses the form from which that cluster was begun, which needn't be its own lowest. Except under its clusters, a species is described below as it is with no outer waters.", "outer_waters": "The learned potential searched about 250 arrangements of the outer waters on that form, and B3LYP-D4 relaxed the whole of the likeliest cluster in which the solute keeps its protons and ligands. Its vibrations are from one-sided differences of DFT's forces, less the potential's estimate of their anharmonic error. A solute X has the chemical potential of X(H₂O)₁₂, less that of (H₂O)₁₂ at a twelfth of the liquid's concentration. One minimum so stands for the liquid's many arrangements. Bound waters may come off as it relaxes, which leaves more than 12 outer ones, and those further ones are subtracted at water's own chemical potential. The solute's conformation isn't searched again among the waters, so it may keep an inner hydrogen bond that they would really open. A free ligand, or an ion with only water's ligands, usually has the mean of two or three independent searches. Any CCSD(T) value with outer waters is ωB97M-V's, plus what CCSD(T) changes in the reaction without them, in which each proton is for this counted as H₃O⁺ less H₂O. There is none if a species has another form among the waters.", "free_energies": "All methods share the terms for nuclear motion: a rigid rotor with B3LYP-D4's unscaled harmonic vibrations, from differences of its forces, with Grimme's free-rotor entropy for modes under about 100 cm⁻¹. Small imaginary wavenumbers, which waters' nearly free turns often give, count as real. The terms include the spin's multiplicity and the symmetry number, which for a complex and its clusters is that of its donors on the nearest ideal polyhedron, halved if it's chiral and its ligand isn't. A linear complex has the whole molecule's, if that is larger. Other forms, conformers and orbital degeneracy aren't counted. Solutes are at 1 mol/L, and water is the pure liquid.", "energies": "Final energies are single points by PySCF, in the def2-TZVPD basis with density fitting, in SMD's continuum of water at 25 °C, with SMD18's radii for Br and I and at least 2 Å for each metal. Elements past Kr have def2's scalar-relativistic core potentials, and there is no other relativity, no spin–orbit coupling and no counterpoise correction. The second continuum is C-PCM, with 1.2 times the van der Waals radii (1.32 Å for H, and at least 2.4 Å for metals) and no surface tensions. The values in a vacuum are on the same structures. There most ions with two or more negative charges don't bind their last electrons, which only the basis holds in.", "water": "With outer waters, a water molecule's chemical potential is the step from (H₂O)₁₂ to (H₂O)₁₃, by the means of about 16 searches of each. Without them, it's that of one molecule in the continuum, at 55.34 mol/L.", "properties": "Charges, spins and Wiberg's bond orders are of ωB97M-V's orbitals in SMD, in intrinsic atomic orbitals that are built on the free atoms' Hartree–Fock orbitals. The frontier levels are that calculation's too, where the lowest empty one is often a diffuse state, and the dipole is about the centre of mass.", "tests": "Of 464 species that were searched again with twice the starts, 13 came out over 14 kJ/mol lower with outer waters, which is 2.5 powers of ten in a constant, and 13 as much higher. The largest fall was 25 kJ/mol. Of 925 searches of outer waters on ions that had several, 1 ended over 25 kJ/mol above their middle one, or the lower of two. Such a stray is left out, but wouldn't be noticed in a complex with a ligand, which nearly always has only one. In 189 reactions with no outer waters, ωB97M-V/def2-QZVPPD was 2.9 kJ/mol from the main method on average (4.2% of their free energies' mean size). In 189 reactions with no outer waters, ωB97M-V by Psi4 was 0.9 kJ/mol from the main method on average (1.3% of their free energies' mean size).", "runs": "The runs below include those on rival forms, whose warnings needn't apply to the forms that are used."}, "results": [{"model": "with 12 outer waters", "equation": "[Hg(H₂O)₆]²⁺ + C₆H₅N₃ ⇌ [Hg(C₆H₅N₃)(H₂O)₅]²⁺ + H₂O", "known_error": "Against 553 binding constants that were measured, or follow from measured constants, ωB97M-V's values with 12 outer waters were 2.5 powers of ten off on average (50% of their mean size), with a mean error of +1.8. The other methods' average misses were: PBE0-D3(BJ) 3.3, r²SCAN-D4 2.9, CCSD(T) 2.5 (on 131). Between like-charged cases that differ only in the ion or the ligand, the 2741 changes were off by 67% of their measured mean size, and 92% of the 1754 of a power of ten or more had the right sign. Within one oxidation state, the 2708 changes were off by 67% of their measured mean size, and 92% of the 1736 of a power of ten or more had the right sign. The check of ωB97M-V, whose marks were 2 powers of ten, 50% and 85%, was missed. For the 270 with a ligand that we class, like this one, as binding by one donor, the mean error was +0.3, with a standard deviation of 1.9. For the 78 with this case's charges, the mean error was +2.4, with a standard deviation of 1.8. For the 16 with this ion, the mean error was +0.4, with a standard deviation of 3.3. Too few have this ligand to give an error for those.", "scatter": "Independent searches of one solute's outer waters scatter by about 6 kJ/mol, which here is a standard deviation of about 1.4 in the value.", "log₁₀ K of binding": {"ωB97M-V": 4.6, "PBE0-D3(BJ)": 4.8, "r²SCAN-D4": 3.9}, "agreement": "The 3 methods agree in sign, and span 0.9, or 20% of ωB97M-V's value. They share the structures and the model of the water, whose errors aren't in that spread."}, {"model": "with no outer waters", "equation": "[Hg(H₂O)₆]²⁺ + C₆H₅N₃ ⇌ [Hg(C₆H₅N₃)(H₂O)₅]²⁺ + H₂O", "known_error": "Against 553 binding constants that were measured, or follow from measured constants, ωB97M-V's values with no outer waters were 9.3 powers of ten off on average (185% of their mean size), with a mean error of +9.3. The other methods' average misses were: PBE0-D3(BJ) 10.0, r²SCAN-D4 10.1, LC-ωPBE-D3(BJ) 10.4, CCSD(T) 9.1 (on 188). Between like-charged cases that differ only in the ion or the ligand, the 2741 changes were off by 121% of their measured mean size, and 93% of the 1754 of a power of ten or more had the right sign. Within one oxidation state, the 2708 changes were off by 120% of their measured mean size, and 93% of the 1736 of a power of ten or more had the right sign. The check of ωB97M-V, whose marks were 2 powers of ten, 50% and 85%, was missed. For the 270 with a ligand that we class, like this one, as binding by one donor, the mean error was +6.9, with a standard deviation of 5.1. For the 78 with this case's charges, the mean error was +4.3, with a standard deviation of 3.5. For the 16 with this ion, the mean error was +5.6, with a standard deviation of 5.1. Too few have this ligand to give an error for those.", "log₁₀ K of binding": {"ωB97M-V": 2.4, "PBE0-D3(BJ)": 3.4, "r²SCAN-D4": 2.6, "LC-ωPBE-D3(BJ)": 3.9}, "agreement": "The 4 methods agree in sign, and span 1.5, or 62% of ωB97M-V's value. They share the structures and the model of the water, whose errors aren't in that spread.", "in_another_continuum": {"ωB97M-V in C-PCM": 3.1}}], "free_energy's_parts_kJ_per_mol": {"ωB97M-V energy in a vacuum": -159.8, "ωB97M-V SMD solvation": 123.0, "B3LYP-D4 nuclear motion, with spin and symmetry": 23.2, "total with no outer waters": -13.6, "ωB97M-V change to the model with outer waters": -12.6, "total with 12 outer waters": -26.2}, "species": [{"species": "[Hg(H₂O)₆]²⁺", "spin": "singlet", "coordination_number": 6, "shape": "octahedral", "bonds_to_the_centre": [{"donor": "H₂O", "B3LYP-D4_lengths_Å": [2.402, 2.407, 2.409, 2.412, 2.415, 2.415], "ωB97M-V_bond_orders": [0.13, 0.12, 0.12, 0.12, 0.12, 0.12]}], "ωB97M-V_charges_e": {"Hg": 1.53, "H₂O, on average": 0.08}, "most_positive_proton": {"on": "O", "ωB97M-V_charge_e": 0.434, "B3LYP-D4_bond_length_Å": 0.972}, "ωB97M-V_levels_eV": {"highest filled": -11.367, "lowest empty": -0.404}, "ωB97M-V_dipole_D": 6.81, "ωB97M-V_SMD_solvation_energy_kJ_per_mol": -915.9, "B3LYP-D4_zero_point_energy_kJ_per_mol": 376.8, "B3LYP-D4_symmetric_stretch_of_the_bonds_to_the_centre_cm⁻¹": 297, "symmetry_number": 24, "searched": {"relaxations by the learned potential": 264, "constitutions ranked by DFT": 12, "forms that DFT began to relax": 9}, "other_forms": [{"form": "[Hg(H₂O)₇]²⁺", "spin": "singlet", "shape": "capped octahedral", "donors": {"H₂O": 7}, "free_energy_above_it_with_no_outer_waters_kJ_per_mol": {"ωB97M-V": 3.3, "PBE0-D3(BJ)": 9.0, "r²SCAN-D4": 0.2, "LC-ωPBE-D3(BJ)": 9.9}}, {"form": "[Hg(H₂O)₅]²⁺", "spin": "singlet", "shape": "trigonal bipyramidal", "donors": {"H₂O": 5}, "free_energy_above_it_with_no_outer_waters_kJ_per_mol": {"ωB97M-V": 6.7, "PBE0-D3(BJ)": 5.3, "r²SCAN-D4": 10.8, "LC-ωPBE-D3(BJ)": 2.3}}], "forms_compared_with_outer_waters": {"about": "Each is from its own search, and as DFT left it. Their free energies are by ωB97M-V and the learned potential's vibrations, and are unsure by about 10 kJ/mol. ", "forms": [{"form": "[Hg(H₂O)₆]²⁺", "spin": "singlet", "shape": "octahedral", "donors": {"H₂O": 6}, "free_energy_kJ_per_mol": 0}, {"form": "[Hg(H₂O)₇]²⁺", "spin": "singlet", "shape": "capped octahedral", "donors": {"H₂O": 7}, "free_energy_kJ_per_mol": 2}]}, "its_clusters_with_outer_waters": [{"hydrogen_bonds_given_to_the_outer_waters": 11, "hydrogen_bonds_taken_from_them": 4, "ωB97M-V_charge_on_them_e": 0.54, "B3LYP-D4_bonds_to_the_centre_Å": {"H₂O": [2.386, 2.406, 2.412, 2.422, 2.432, 2.455]}, "ωB97M-V_chemical_potential_less_that_with_no_outer_waters_kJ_per_mol": -19.4}, {"hydrogen_bonds_given_to_the_outer_waters": 11, "hydrogen_bonds_taken_from_them": 3, "ωB97M-V_charge_on_them_e": 0.63, "B3LYP-D4_bonds_to_the_centre_Å": {"H₂O": [2.362, 2.407, 2.408, 2.448, 2.449, 2.476]}, "ωB97M-V_chemical_potential_less_that_with_no_outer_waters_kJ_per_mol": -22.4}]}, {"species": "C₆H₅N₃", "spin": "singlet", "the_ligands'_movable_protons_are_on": {"ring N (like atom 1)": 1}, "most_positive_proton": {"on": "N", "ωB97M-V_charge_e": 0.377, "B3LYP-D4_bond_length_Å": 1.019}, "ωB97M-V_most_negative_donor's_charge_e": -0.27, "ωB97M-V_levels_eV": {"highest filled": -8.981, "lowest empty": 0.652}, "ωB97M-V_dipole_D": 5.94, "ωB97M-V_SMD_solvation_energy_kJ_per_mol": -43.2, "B3LYP-D4_zero_point_energy_kJ_per_mol": 279.1, "symmetry_number": 1, "searched": {"relaxations by the learned potential": 176, "constitutions ranked by DFT": 2, "forms that DFT began to relax": 2}, "its_clusters_with_outer_waters": [{"hydrogen_bonds_given_to_the_outer_waters": 1, "hydrogen_bonds_taken_from_them": 2, "ωB97M-V_charge_on_them_e": -0.08, "ωB97M-V_chemical_potential_less_that_with_no_outer_waters_kJ_per_mol": 19.0}, {"hydrogen_bonds_given_to_the_outer_waters": 1, "hydrogen_bonds_taken_from_them": 2, "ωB97M-V_charge_on_them_e": -0.08, "ωB97M-V_chemical_potential_less_that_with_no_outer_waters_kJ_per_mol": 19.6}, {"hydrogen_bonds_given_to_the_outer_waters": 1, "hydrogen_bonds_taken_from_them": 2, "ωB97M-V_charge_on_them_e": -0.07, "ωB97M-V_chemical_potential_less_that_with_no_outer_waters_kJ_per_mol": 11.4}]}, {"species": "[Hg(C₆H₅N₃)(H₂O)₅]²⁺", "spin": "singlet", "coordination_number": 6, "shape": "distorted octahedral", "opposite_each_other": ["H₂O and H₂O", "H₂O and H₂O", "H₂O and ring N (like atom 1) of C₆H₅N₃"], "bonds_to_the_centre": [{"donor": "ring N (like atom 1) of C₆H₅N₃", "B3LYP-D4_lengths_Å": [2.19], "ωB97M-V_bond_orders": [0.29]}, {"donor": "H₂O", "B3LYP-D4_lengths_Å": [2.306, 2.499, 2.514, 2.541, 2.553], "ωB97M-V_bond_orders": [0.17, 0.08, 0.08, 0.07, 0.07]}], "ωB97M-V_charges_e": {"Hg": 1.49, "C₆H₅N₃": 0.2, "H₂O, on average": 0.06}, "the_ligands'_movable_protons_are_on": {"ring N (like atom 1)": 1}, "most_positive_proton": {"on": "O", "ωB97M-V_charge_e": 0.439, "B3LYP-D4_bond_length_Å": 0.973}, "ωB97M-V_levels_eV": {"highest filled": -9.453, "lowest empty": -0.058}, "ωB97M-V_dipole_D": 6.48, "ωB97M-V_SMD_solvation_energy_kJ_per_mol": -805.4, "B3LYP-D4_zero_point_energy_kJ_per_mol": 598.3, "symmetry_number": 4, "searched": {"relaxations by the learned potential": 220, "constitutions ranked by DFT": 25, "forms that DFT began to relax": 9}, "other_forms": [{"form": "[Hg(C₆H₅N₃)(H₂O)₄]²⁺", "spin": "singlet", "shape": "square pyramidal", "donors": {"ring N (like atom 1) of C₆H₅N₃": 1, "H₂O": 4}, "the_ligands'_movable_protons_are_on": {"ring N (like atom 1)": 1}, "free_energy_above_it_with_no_outer_waters_kJ_per_mol": {"ωB97M-V": -1.5, "PBE0-D3(BJ)": -4.4, "r²SCAN-D4": 0.6, "LC-ωPBE-D3(BJ)": -6.9}}, {"form": "[Hg(C₆H₅N₃)(H₂O)₃]²⁺", "spin": "singlet", "shape": "seesaw", "donors": {"ring N (like atom 1) of C₆H₅N₃": 1, "H₂O": 3}, "the_ligands'_movable_protons_are_on": {"ring N (like atom 1)": 1}, "free_energy_above_it_with_no_outer_waters_kJ_per_mol": {"ωB97M-V": -1.6, "PBE0-D3(BJ)": -6.8, "r²SCAN-D4": 3.1, "LC-ωPBE-D3(BJ)": -11.6}}], "B3LYP-D4_harmonic_wavenumbers_cm⁻¹": "14 28 30 35 43 55 59 63 80 92 96 101 105 113 120 124 126 164 185 197 203 217 225 286 304 381 388 393 397 435 443 450 453 457 474 534 550 578 639 649 655 701 777 794 800 891 916 996 1016 1037 1056 1134 1148 1189 1266 1307 1329 1354 1424 1432 1483 1544 1572 1572 1576 1577 1587 1649 1679 3198 3208 3225 3226 3563 3731 3749 3751 3752 3753 3806 3829 3829 3830 3831", "B3LYP-D4_atoms_Å": "Hg 0.000 0.000 0.000; C 2.344 3.426 -1.398; C 3.503 3.977 -1.968; C 4.500 3.072 -2.299; C 4.360 1.674 -2.078; C 3.216 1.131 -1.516; C 2.199 2.041 -1.176; N 0.957 1.872 -0.615; N 0.353 3.019 -0.486; N 1.165 3.952 -0.946; H 3.605 5.049 -2.136; H 5.425 3.442 -2.746; H 5.182 1.014 -2.362; H 3.098 0.060 -1.345; O -1.287 -1.883 0.337; O -0.372 0.283 2.470; O 1.902 -1.477 0.668; O -2.290 1.101 -0.246; O 0.201 -1.030 -2.315; H 0.866 4.929 -0.930; H -0.857 -2.665 -0.052; H -1.352 -2.073 1.288; H 0.486 0.237 2.924; H -0.685 1.189 2.630; H 1.747 -1.825 1.562; H 2.705 -0.937 0.747; H -2.817 0.909 0.547; H -2.134 2.059 -0.212; H 0.301 -0.297 -2.944; H 1.051 -1.499 -2.353", "forms_compared_with_outer_waters": {"about": "Each is from its own search, and as DFT left it. Their free energies are by ωB97M-V and the learned potential's vibrations, and are unsure by about 10 kJ/mol. ", "forms": [{"form": "[Hg(C₆H₅N₃)(H₂O)₅]²⁺", "spin": "singlet", "shape": "octahedral", "donors": {"ring N (like atom 1) of C₆H₅N₃": 1, "H₂O": 5}, "the_ligands'_movable_protons_are_on": {"ring N (like atom 1)": 1}, "free_energy_kJ_per_mol": 0}, {"form": "[Hg(C₆H₅N₃)(H₂O)₄]²⁺", "spin": "singlet", "shape": "square pyramidal", "donors": {"ring N (like atom 1) of C₆H₅N₃": 1, "H₂O": 4}, "the_ligands'_movable_protons_are_on": {"ring N (like atom 1)": 1}, "free_energy_kJ_per_mol": 1}]}, "its_clusters_with_outer_waters": [{"hydrogen_bonds_given_to_the_outer_waters": 10, "hydrogen_bonds_taken_from_them": 4, "ωB97M-V_charge_on_them_e": 0.49, "B3LYP-D4_bonds_to_the_centre_Å": {"ring N (like atom 1) of C₆H₅N₃": [2.189], "H₂O": [2.257, 2.523, 2.536, 2.57, 2.617]}, "ωB97M-V_chemical_potential_less_that_with_no_outer_waters_kJ_per_mol": -25.8}], "the_first_cluster's_B3LYP-D4_atoms_Å": "Hg 0.000 0.000 0.000; C 2.371 3.235 -1.764; C 3.545 3.727 -2.359; C 4.549 2.797 -2.577; C 4.402 1.427 -2.224; C 3.245 0.940 -1.638; C 2.222 1.878 -1.410; N 0.969 1.763 -0.863; N 0.370 2.921 -0.861; N 1.187 3.809 -1.393; H 3.652 4.778 -2.629; H 5.485 3.122 -3.037; H 5.229 0.742 -2.423; H 3.122 -0.107 -1.365; O -1.333 -1.588 0.892; O 0.342 1.033 2.291; O 1.936 -1.515 0.567; O -2.248 1.247 -0.494; O -0.112 -1.159 -2.292; H 0.881 4.809 -1.477; H -1.662 -2.146 0.125; H -0.768 -2.165 1.479; H 0.594 0.313 2.926; H -0.491 1.401 2.669; H 1.554 -2.105 1.256; H 2.640 -0.975 1.009; H -2.776 0.990 0.294; H -2.004 2.176 -0.359; H -0.018 -0.425 -2.946; H 0.737 -1.667 -2.303; O 0.419 -2.841 2.452; H 0.379 -3.736 2.818; H 0.565 -2.215 3.212; O -2.133 -2.721 -1.359; H -1.453 -2.214 -1.866; H -1.925 -3.656 -1.509; O 0.433 6.446 -1.618; H -0.452 6.587 -1.992; H 0.414 6.902 -0.761; O 0.136 0.993 -3.981; H -0.016 0.805 -4.921; H 1.045 1.331 -3.946; O -0.893 0.439 5.756; H -1.558 -0.089 6.222; H -1.383 0.890 5.028; O 0.907 -0.869 4.157; H 1.854 -0.762 4.420; H 0.333 -0.482 4.861; O -2.016 1.687 3.544; H -2.413 2.570 3.586; H -2.612 1.142 2.972; O -3.326 0.087 1.789; H -2.704 -0.651 1.589; H -4.201 -0.314 1.902; O 3.814 0.032 1.790; H 3.480 0.969 1.802; H 4.678 0.061 1.354; O 3.602 -0.563 4.483; H 4.076 -1.380 4.700; H 3.787 -0.402 3.527; O 2.162 -2.615 -1.919; H 2.959 -2.293 -2.366; H 2.218 -2.255 -1.000; O 2.651 2.457 2.053; H 2.639 3.037 1.278; H 1.744 2.064 2.108"}], "run_times": ["a search by a learned potential (OrbMol-v2, with a cheap continuum), with single points by B3LYP-D4 in C-PCM water in PySCF, 3 runs (3 to 19 atoms): 18 to 191 s each on 8 vCPUs (AMD EPYC).", "relaxation of the likeliest forms by B3LYP-D4 in C-PCM water, in PySCF, 4 runs (19 to 27 atoms): 217 to 496 s each on 8 vCPUs (AMD EPYC, Intel Xeon).", "a search by a learned potential (OrbMol-v2, with a cheap continuum), with single points and forces by B3LYP-D4 in C-PCM water in PySCF (22 atoms): 355 s on 8 vCPUs (AMD EPYC).", "relaxation of the likeliest forms by B3LYP-D4 in C-PCM water, in PySCF, 2 runs (3 to 14 atoms): 17 to 103 s each on 4 vCPUs (AMD EPYC).", "vibrations by B3LYP-D4 in C-PCM water, in PySCF, 2 runs (3 to 14 atoms): 5 to 401 s each on 4 vCPUs (AMD EPYC).", "def2-TZVPD single points in PySCF, in four functionals in SMD water, and in ωB97M-V also in C-PCM and a vacuum, 10 runs (3 to 24 atoms): 11 to 971 s each on 4 vCPUs (AMD EPYC, Intel Xeon).", "vibrations by B3LYP-D4 in C-PCM water, in PySCF, 8 runs (16 to 30 atoms): 173 to 1,384 s each on 16 vCPUs (AMD EPYC, Intel Xeon).", "a search of outer waters by a learned potential (OrbMol-v2, with a cheap continuum), 9 runs (50 to 66 atoms): 606 to 1,962 s each on 32 vCPUs (AMD EPYC, Intel Xeon).", "relaxation with outer waters by B3LYP-D4 in C-PCM water, in PySCF, 7 runs (50 to 58 atoms): 621 to 928 s each on 16 vCPUs (AMD EPYC, Intel Xeon).", "def2-TZVPD single points in PySCF, in three functionals in SMD water, 4 runs (58 to 66 atoms): 706 to 1,545 s each on 32 vCPUs (AMD EPYC).", "def2-TZVPD single points in PySCF, in three functionals in SMD water, 5 runs (50 to 55 atoms): 852 to 1,206 s each on 16 vCPUs (AMD EPYC, Intel Xeon).", "vibrations with outer waters by B3LYP-D4 in C-PCM water, in PySCF, 14 runs (50 to 66 atoms): 1,050 to 3,921 s each on 32 vCPUs (AMD EPYC, Intel Xeon).", "a search by a learned potential (OrbMol-v2, with a cheap continuum), with single points and forces by B3LYP-D4 in C-PCM water in PySCF (30 atoms): 799 s on 16 vCPUs (Intel Xeon).", "relaxation of the likeliest forms by B3LYP-D4 in C-PCM water, in PySCF (30 atoms): 1,072 s on 16 vCPUs (AMD EPYC).", "def2-TZVPD single points in PySCF, in four functionals in SMD water, and in ωB97M-V also in C-PCM and a vacuum, 3 runs (27 to 30 atoms): 702 to 828 s each on 8 vCPUs (AMD EPYC).", "relaxation with outer waters by B3LYP-D4 in C-PCM water, in PySCF, 2 runs (63 to 66 atoms): 1,346 to 3,682 s each on 32 vCPUs (AMD EPYC)."]}